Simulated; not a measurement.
{"series": "Wet etching by peracetic acid, as an oxidant, with 3 further water molecules: M(OH)₂ with two M′H₃ groups, one of which leaves", "what_changes": "the elements M and M′", "about": "These values are gathered from the members' own records, and the series may have further members that aren't given here. A pair of members is compared in the methods that have both. The methods disagree on it if two put it in opposite orders, each by more than any stated margin, and it's otherwise too close to tell if one is within that margin. Signs are counted likewise. A percentage is null where the mean size is within the margin. Agreement between methods doesn't show that they're right.", "quantities": [{"quantity": "the free-energy barrier at 25 °C, in kJ/mol, as the largest rise from the separate reactants, their complex or an intermediate", "methods_and_checks": ["Each cluster is a free molecule, whose name gives the bond that breaks after a dash, or as atoms 1 and 2 of its SMILES, and one step's rate isn't a film's etch rate. The functionals' values are def2-TZVPD single points by PySCF 2.15.1, in SMD water unless another continuum is named, on B3LYP-D4's structures, which a learned potential proposed, and with B3LYP-D4's vibrations. Any CCSD(T) is Psi4 1.11's DLPNO, with MP2's correction to the basis limit and ωB97M-V's solvation. The separate reactants are the cluster alone, and the etchant with its waters, each at 1 mol/L but for water, which is pure. Every method's barrier is along the path whose top is the lowest found by ωB97M-V, though it may start from a minimum beside that path, and every method's highest free energy is on that same path, which needn't be the lowest by the other methods. These calculations missed their check against measurements. ωB97M-V's barriers are 13 kJ/mol (17%) off on average for molecules in water, and order 49 of 53 clearly different pairs rightly, but its differences are about as far off as the measured ones are large. Against films' etch rates it's 27 kJ/mol (30%) off for Si, Ge and their compounds, and 44 (54%) too low for metals' oxides. It orders only 24 of 35 clear pairs of films rightly, and wrongly makes nitride faster than silica in dilute HF, and Ge slower than Si in H₂O₂.", "In our oxidations by peroxides, ωB97M-V is on average 14 kJ/mol (about 12% of the barrier) above CCSD(T) at 100 highest saddles whose O–O is over 1.7 Å, by up to 49, but on average level with it at 292 shorter ones. So a barrier with a long O–O is probably too high, and its choice between two mechanisms with unlike O–O lengths is unreliable.", "The products' complex is the lowest oxidised form that was found, which may lie further steps beyond the last saddle."], "members": [{"member": "Si(SiH₃)(OH)₂–SiH₃", "note": "Oxidation in several steps.", "ωB97M-V": 76.2, "PBE0-D3(BJ)": 70.4, "r²SCAN-D4": 56.8, "LC-ωPBE-D3(BJ)": 94.9, "CCSD(T)": 80.5, "ωB97M-V in C-PCM": 86.0}, {"member": "Si(GeH₃)(OH)₂–GeH₃", "note": "Oxidation in several steps.", "ωB97M-V": 73.5, "PBE0-D3(BJ)": 67.8, "r²SCAN-D4": 55.9, "LC-ωPBE-D3(BJ)": 85.7, "ωB97M-V in C-PCM": 85.2}, {"member": "Ge(SiH₃)(OH)₂–SiH₃", "note": "Oxidation in several steps.", "ωB97M-V": 74.3, "PBE0-D3(BJ)": 73.5, "r²SCAN-D4": 67.0, "LC-ωPBE-D3(BJ)": 87.8, "ωB97M-V in C-PCM": 79.2}, {"member": "Ge(GeH₃)(OH)₂–GeH₃", "note": "Oxidation in several steps. Its record lists a doubt.", "ωB97M-V": 102.5, "PBE0-D3(BJ)": 83.9, "r²SCAN-D4": 64.7, "LC-ωPBE-D3(BJ)": 126.4, "ωB97M-V in C-PCM": 110.1}], "agreement": {"margin": 4.0, "all methods": {"on_each_member's_sign": {"agree": 4, "disagree": 0}, "on_each_pair's_order": {"agree": 2, "disagree": 2, "too_close_to_tell": 2}}, "PBE0-D3(BJ) against ωB97M-V": {"on_each_member's_sign": {"agree": 4, "disagree": 0}, "on_each_pair's_order": {"agree": 3, "disagree": 0, "too_close_to_tell": 3}, "mean_difference": -7.72, "mean_absolute_difference_as_percent_of_the_mean_size": 9.5, "mean_absolute_difference_in_changes_between_members_as_percent_of_their_mean_size": 60.2}, "r²SCAN-D4 against ωB97M-V": {"on_each_member's_sign": {"agree": 4, "disagree": 0}, "on_each_pair's_order": {"agree": 2, "disagree": 0, "too_close_to_tell": 4}, "mean_difference": -20.5, "mean_absolute_difference_as_percent_of_the_mean_size": 25.1, "mean_absolute_difference_in_changes_between_members_as_percent_of_their_mean_size": 104.9}, "LC-ωPBE-D3(BJ) against ωB97M-V": {"on_each_member's_sign": {"agree": 4, "disagree": 0}, "on_each_pair's_order": {"agree": 3, "disagree": 0, "too_close_to_tell": 3}, "mean_difference": 17.1, "mean_absolute_difference_as_percent_of_the_mean_size": 20.9, "mean_absolute_difference_in_changes_between_members_as_percent_of_their_mean_size": 45.3}, "ωB97M-V in C-PCM against ωB97M-V": {"on_each_member's_sign": {"agree": 4, "disagree": 0}, "on_each_pair's_order": {"agree": 3, "disagree": 0, "too_close_to_tell": 3}, "mean_difference": 8.5, "mean_absolute_difference_as_percent_of_the_mean_size": 10.4, "mean_absolute_difference_in_changes_between_members_as_percent_of_their_mean_size": 25.4}}}, {"quantity": "the path's highest free energy above the separate reactants at 25 °C, in kJ/mol", "methods_and_checks": ["Each cluster is a free molecule, whose name gives the bond that breaks after a dash, or as atoms 1 and 2 of its SMILES, and one step's rate isn't a film's etch rate. The functionals' values are def2-TZVPD single points by PySCF 2.15.1, in SMD water unless another continuum is named, on B3LYP-D4's structures, which a learned potential proposed, and with B3LYP-D4's vibrations. Any CCSD(T) is Psi4 1.11's DLPNO, with MP2's correction to the basis limit and ωB97M-V's solvation. The separate reactants are the cluster alone, and the etchant with its waters, each at 1 mol/L but for water, which is pure. Every method's barrier is along the path whose top is the lowest found by ωB97M-V, though it may start from a minimum beside that path, and every method's highest free energy is on that same path, which needn't be the lowest by the other methods. These calculations missed their check against measurements. ωB97M-V's barriers are 13 kJ/mol (17%) off on average for molecules in water, and order 49 of 53 clearly different pairs rightly, but its differences are about as far off as the measured ones are large. Against films' etch rates it's 27 kJ/mol (30%) off for Si, Ge and their compounds, and 44 (54%) too low for metals' oxides. It orders only 24 of 35 clear pairs of films rightly, and wrongly makes nitride faster than silica in dilute HF, and Ge slower than Si in H₂O₂.", "In our oxidations by peroxides, ωB97M-V is on average 14 kJ/mol (about 12% of the barrier) above CCSD(T) at 100 highest saddles whose O–O is over 1.7 Å, by up to 49, but on average level with it at 292 shorter ones. So a barrier with a long O–O is probably too high, and its choice between two mechanisms with unlike O–O lengths is unreliable.", "The products' complex is the lowest oxidised form that was found, which may lie further steps beyond the last saddle."], "members": [{"member": "Si(SiH₃)(OH)₂–SiH₃", "ωB97M-V": 76.2, "PBE0-D3(BJ)": 70.4, "r²SCAN-D4": 56.8, "LC-ωPBE-D3(BJ)": 94.9, "CCSD(T)": 80.5, "ωB97M-V in C-PCM": 86.0}, {"member": "Si(GeH₃)(OH)₂–GeH₃", "ωB97M-V": 73.5, "PBE0-D3(BJ)": 67.8, "r²SCAN-D4": 55.9, "LC-ωPBE-D3(BJ)": 85.7, "ωB97M-V in C-PCM": 85.2}, {"member": "Ge(SiH₃)(OH)₂–SiH₃", "ωB97M-V": 74.3, "PBE0-D3(BJ)": 73.5, "r²SCAN-D4": 67.0, "LC-ωPBE-D3(BJ)": 87.8, "ωB97M-V in C-PCM": 79.2}, {"member": "Ge(GeH₃)(OH)₂–GeH₃", "ωB97M-V": 102.5, "PBE0-D3(BJ)": 83.9, "r²SCAN-D4": 64.7, "LC-ωPBE-D3(BJ)": 126.4, "ωB97M-V in C-PCM": 110.1}], "agreement": {"margin": 4.0, "all methods": {"on_each_member's_sign": {"agree": 4, "disagree": 0}, "on_each_pair's_order": {"agree": 2, "disagree": 2, "too_close_to_tell": 2}}, "PBE0-D3(BJ) against ωB97M-V": {"on_each_member's_sign": {"agree": 4, "disagree": 0}, "on_each_pair's_order": {"agree": 3, "disagree": 0, "too_close_to_tell": 3}, "mean_difference": -7.72, "mean_absolute_difference_as_percent_of_the_mean_size": 9.5, "mean_absolute_difference_in_changes_between_members_as_percent_of_their_mean_size": 60.2}, "r²SCAN-D4 against ωB97M-V": {"on_each_member's_sign": {"agree": 4, "disagree": 0}, "on_each_pair's_order": {"agree": 2, "disagree": 0, "too_close_to_tell": 4}, "mean_difference": -20.5, "mean_absolute_difference_as_percent_of_the_mean_size": 25.1, "mean_absolute_difference_in_changes_between_members_as_percent_of_their_mean_size": 104.9}, "LC-ωPBE-D3(BJ) against ωB97M-V": {"on_each_member's_sign": {"agree": 4, "disagree": 0}, "on_each_pair's_order": {"agree": 3, "disagree": 0, "too_close_to_tell": 3}, "mean_difference": 17.1, "mean_absolute_difference_as_percent_of_the_mean_size": 20.9, "mean_absolute_difference_in_changes_between_members_as_percent_of_their_mean_size": 45.3}, "ωB97M-V in C-PCM against ωB97M-V": {"on_each_member's_sign": {"agree": 4, "disagree": 0}, "on_each_pair's_order": {"agree": 3, "disagree": 0, "too_close_to_tell": 3}, "mean_difference": 8.5, "mean_absolute_difference_as_percent_of_the_mean_size": 10.4, "mean_absolute_difference_in_changes_between_members_as_percent_of_their_mean_size": 25.4}}}, {"quantity": "the free energy of the whole reaction with the neutral reagent, between separate molecules with no explicit water at 25 °C, in kJ/mol", "methods_and_checks": ["Each cluster is a free molecule, whose name gives the bond that breaks after a dash, or as atoms 1 and 2 of its SMILES, and one step's rate isn't a film's etch rate. The functionals' values are def2-TZVPD single points by PySCF 2.15.1, in SMD water unless another continuum is named, on B3LYP-D4's structures, which a learned potential proposed, and with B3LYP-D4's vibrations. Any CCSD(T) is Psi4 1.11's DLPNO, with MP2's correction to the basis limit and ωB97M-V's solvation. The separate reactants are the cluster alone, and the etchant with its waters, each at 1 mol/L but for water, which is pure.", "Against eight measured equilibria, ωB97M-V's net reactions are 28 kJ/mol (109%) too favourable for the four in which HF replaces a borate's OH, and 6 (47%) off on average for the rest."], "members": [{"member": "Si(SiH₃)(OH)₂–SiH₃", "ωB97M-V": -549.5, "PBE0-D3(BJ)": -520.1, "r²SCAN-D4": -528.8, "LC-ωPBE-D3(BJ)": -538.7, "CCSD(T)": -556.6, "ωB97M-V in C-PCM": -550.0}, {"member": "Si(GeH₃)(OH)₂–GeH₃", "ωB97M-V": -473.5, "PBE0-D3(BJ)": -450.2, "r²SCAN-D4": -455.8, "LC-ωPBE-D3(BJ)": -467.8, "CCSD(T)": -477.5, "ωB97M-V in C-PCM": -468.7}, {"member": "Ge(SiH₃)(OH)₂–SiH₃", "ωB97M-V": -459.9, "PBE0-D3(BJ)": -435.8, "r²SCAN-D4": -442.7, "LC-ωPBE-D3(BJ)": -454.0, "CCSD(T)": -465.9, "ωB97M-V in C-PCM": -458.5}, {"member": "Ge(GeH₃)(OH)₂–GeH₃", "ωB97M-V": -381.5, "PBE0-D3(BJ)": -363.2, "r²SCAN-D4": -367.1, "LC-ωPBE-D3(BJ)": -381.4, "CCSD(T)": -386.4, "ωB97M-V in C-PCM": -375.4}], "agreement": {"margin": 4.0, "all methods": {"on_each_member's_sign": {"agree": 4, "disagree": 0}, "on_each_pair's_order": {"agree": 6, "disagree": 0}}, "PBE0-D3(BJ) against ωB97M-V": {"on_each_member's_sign": {"agree": 4, "disagree": 0}, "on_each_pair's_order": {"agree": 6, "disagree": 0}, "mean_difference": 23.8, "mean_absolute_difference_as_percent_of_the_mean_size": 5.1, "mean_absolute_difference_in_changes_between_members_as_percent_of_their_mean_size": 6.6}, "r²SCAN-D4 against ωB97M-V": {"on_each_member's_sign": {"agree": 4, "disagree": 0}, "on_each_pair's_order": {"agree": 6, "disagree": 0}, "mean_difference": 17.5, "mean_absolute_difference_as_percent_of_the_mean_size": 3.8, "mean_absolute_difference_in_changes_between_members_as_percent_of_their_mean_size": 3.7}, "LC-ωPBE-D3(BJ) against ωB97M-V": {"on_each_member's_sign": {"agree": 4, "disagree": 0}, "on_each_pair's_order": {"agree": 6, "disagree": 0}, "mean_difference": 5.62, "mean_absolute_difference_as_percent_of_the_mean_size": 1.2, "mean_absolute_difference_in_changes_between_members_as_percent_of_their_mean_size": 6.2}, "CCSD(T) against ωB97M-V": {"on_each_member's_sign": {"agree": 4, "disagree": 0}, "on_each_pair's_order": {"agree": 6, "disagree": 0}, "mean_difference": -5.5, "mean_absolute_difference_as_percent_of_the_mean_size": 1.2, "mean_absolute_difference_in_changes_between_members_as_percent_of_their_mean_size": 2.0}, "ωB97M-V in C-PCM against ωB97M-V": {"on_each_member's_sign": {"agree": 4, "disagree": 0}, "on_each_pair's_order": {"agree": 6, "disagree": 0}, "mean_difference": 2.95, "mean_absolute_difference_as_percent_of_the_mean_size": 0.7, "mean_absolute_difference_in_changes_between_members_as_percent_of_their_mean_size": 4.5}}}]}